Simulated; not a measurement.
{"formula": "Tl2FeF5", "space_group": "P4/mmm", "property": "lattice thermal conductivity", "of": {"temperature_K": 300}, "method": {"name": "harmonic phonons by finite displacements in r²SCAN+U", "program": "Our DFT code for the forces and phonopy 4.13 for the interpolation, with our own scripts for the force constants and sums", "known_error": "In our tests of r²SCAN, 11 of 136 crystals with a measured structure had an imaginary mode, and in 7 crystals whose lowest mode was at 20i to 73i cm⁻¹, VASP's lay within 9 cm⁻¹ of it."}, "notes": ["The vibrations are calculated without spin–orbit coupling, which can shift them with such heavy atoms.", "The remaining notes are on the crystal's structure and ground state.", "In our tests on five chlorides and bromides, the gap in r²SCAN with a U was up to 1.5 eV too narrow. We have tested no fluoride, whose gap may be several eV too narrow.", "r²SCAN+U can choose the wrong magnetic order, or give one to a crystal that really has none."], "caution": "Some of these results are doubtful; see the notes after them.", "values": {"conductivity_W_per_m_K": null}, "structure": {"cell": {"a": 6.21, "c": 3.944}, "sites": [["Tl", "2e", 0, 0.5, 0.5], ["Fe", "1a", 0, 0, 0], ["F", "1b", 0, 0, 0.5], ["F", "4j", 0.2184, 0.2184, 0]], "relaxed_in": "r²SCAN+U (U = 2.5 eV on Fe)", "starting_structure": "a calculated one from the Alexandria database"}, "ground_state": {"method": "r²SCAN+U", "program": "our DFT code", "energy_above_hull_meV_per_atom": 17, "magnetic_order": "antiferromagnetic"}, "notes_on_the_results": {"notes": ["No conductivity was calculated, since the Boltzmann equation needs every phonon to be real.", "There are imaginary modes at 2 of the 7 wavevectors that were calculated. The lowest calculated mode is 46i cm⁻¹ at Z. It has 93% of its kinetic energy on F. F moves furthest. So the crystal would distort at 0 K, unless zero-point motion prevents it. Heat can make such a structure stable, which harmonic phonons can't show.", "The remaining notes are on the crystal's structure and ground state.", "Another structure of this formula, one built by analogy with a form of Li₂FeF₅, in space group C2/c, lies 14 meV per atom below the crystal."]}, "run_times": {"this_property": ["Our DFT code, r²SCAN+U single point (16 atoms, 4×4×4 k-mesh, spin-polarised): 23 s on 4 vCPUs (Intel Xeon).", "Our DFT code, r²SCAN+U single point, 35 runs (spin-polarised): from 7 s (16 atoms, 4×4×4 k-mesh) to 63 s (32 atoms, 32 k-points) on 16 vCPUs, summing to 13 min.", "Our DFT code, PBEsol+U single point (16 atoms, 3×3×3 k-mesh, spin-polarised): 5 s on 4 vCPUs (Intel Xeon).", "Our DFT code, PBEsol+U relaxation (16 atoms, 3×3×3 k-mesh, spin-polarised, 6 steps): 10 s on 4 vCPUs (Intel Xeon).", "Our DFT code, PBEsol+U relaxation (16 atoms, 5×5×5 k-mesh, spin-polarised, 2 steps): 9 s on 16 vCPUs (Intel Xeon).", "Our DFT code, PBEsol+U single point with band energies, 2 runs (16 atoms, 5×5×5 k-mesh, spin-polarised): 9 s (bands at 38 k-points) and 9 s (bands at 25 k-points) on 16 vCPUs.", "Our DFT code, PBEsol+U DFPT permittivity and Born charges with their ground state (16 atoms, 45 k-points, further k-points of its own for the field's response, spin-polarised): 13 s on 16 vCPUs (AMD EPYC).", "phonopy, phonon spectrum and thermal properties from given force constants (8 atoms): 2 s on 4 vCPUs (Intel Xeon).", "phonopy, phonon density of states from given force constants (8 atoms): 1 s on 4 vCPUs (Intel Xeon).", "Together these used 3.6 vCPU-hours."]}}